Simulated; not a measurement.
{"formula": "TaV4Ga3", "space_group": "Immm", "property": "relaxed structure and formation energy", "method": {"name": "r²SCAN", "program": "dft", "known_error": "On magnetic metals in our tests, it missed measured formation enthalpies by 0.08 eV per atom and volumes by 2% on average. Its competing phases and elements may have used any of our builds. Put on one zero, their energies agreed within 0.13 meV per atom in nine of ten, but about one magnetic run in fifty ended in another state."}, "notes": ["A learned potential took the relaxation's first steps, and DFT finished it. No distortion of lower symmetry was looked for, except any that an order of spins or orbitals brings, so the crystal may be unstable against one.", "The values with spin–orbit coupling rest on a further run, with no atom moved and the spins started along c. All the others leave it out.", "The hull is built from a list of measured and predicted phases of these elements, in the same method. Most of those were relaxed by a learned potential and then loosely by DFT, which in a few left the potential's cell as it was.", "In our tests the cohesive energies of 22 transition metals missed by 0.4 eV per atom on average, and a compound carries its elements' errors in proportion.", "The states at the Fermi level are averaged over about 0.1 eV.", "A label such as V1 counts that element's sites, in the structure's order.", "The formation energy is relative to bcc Ta, bcc V and α-Ga.", "Our list of phases has no other structure of this formula, so none was compared."], "caution": "Some of these results are doubtful; see the notes after them.", "structure": {"cell": {"a": 3.458, "b": 4.114, "c": 16.133}, "sites": [["Ta", "2a", 0, 0, 0], ["V", "4i", 0, 0, 0.2421], ["V", "4j", 0.5, 0, 0.127], ["Ga", "2c", 0.5, 0.5, 0], ["Ga", "4j", 0.5, 0, 0.3659]], "relaxed_in": "r²SCAN", "before_relaxation": {"source": "a calculated one from the Alexandria database", "space_group": "Immm", "cell": {"a": 3.425, "b": 4.171, "c": 16.348}, "sites": [["Ta", "2a", 0, 0, 0], ["V", "4i", 0, 0, 0.2415], ["V", "4j", 0.5, 0, 0.1273], ["Ga", "2c", 0.5, 0.5, 0], ["Ga", "4j", 0.5, 0, 0.3656]]}}, "values": {"formation_energy_eV_per_atom": -0.215, "energy_above_hull_meV_per_atom": 89, "cohesive_energy_eV_per_atom": 4.61, "band_gap_eV": 0.0, "states_at_fermi_level_per_eV_per_atom": 0.54, "unenhanced_sommerfeld_coefficient_mJ_per_K2_per_mol_of_atoms": 1.28, "density_g_per_cm3": 8.59, "volume_Å3_per_atom": 14.35, "magnetic_order": "antiferromagnetic", "kind_of_order_is_decided_in_this_method": true, "net_moment_μB_per_formula_unit": 0.0, "formation_energy_with_spin_orbit_eV_per_atom": -0.215, "band_gap_with_spin_orbit_eV": 0.0, "states_at_fermi_level_with_spin_orbit_per_eV_per_atom": 0.54, "dimensions_of_bonding": 3, "is_polar": false, "nearest_neighbours_Å": {"V–V": 2.54, "V–Ga": 2.64, "Ta–V": 2.68, "Ta–Ga": 2.69}, "neighbours": {"Ta": "4 V at 2.68 Å and 8 Ga (4 at 2.69 and 4 at 2.99 Å) [cuboctahedron]", "V1": "8 V (2 at 2.54, 4 at 2.70 and 2 at 2.95 Å) and 4 Ga (2 at 2.64 and 2 at 2.70 Å) [cuboctahedron]", "V2": "4 V (2 at 2.54 and 2 at 2.95 Å), 2 Ta at 2.68 Å and 6 Ga (4 at 2.69 and 2 at 2.90 Å) [cuboctahedron]", "Ga1": "4 Ta at 2.69 Å, 4 Ga at 2.77 Å and 4 V at 2.90 Å [cuboctahedron]", "Ga2": "8 V (2 at 2.64, 4 at 2.69 and 2 at 2.70 Å), 2 Ga at 2.77 Å and 2 Ta at 2.99 Å [cuboctahedron]"}, "shortest_distances_of_other_pairs_Å": {"Ta–Ta": 3.46}, "lowest_mixture_of_other_formulas": [{"formula": "V3Ga", "space_group": "Fm-3m", "share_of_atoms": 0.417, "formation_energy_eV_per_atom": -0.278, "structure_is_from": "our own calculations"}, {"formula": "VGa", "space_group": "P4/mmm", "share_of_atoms": 0.375, "formation_energy_eV_per_atom": -0.301, "structure_is_by_analogy": true}, {"formula": "Ta3Ga2", "space_group": "P4/mbm", "share_of_atoms": 0.208, "formation_energy_eV_per_atom": -0.364, "structure_is_from": "the Materials Project"}], "energy_above_that_mixture_meV_per_atom": 89}, "notes_on_the_results": {"notes": ["Only some starts reach its moments, and DFT often gives such a metal moments that the real one lacks, so this one's may not be real."]}, "run_times": {"relaxation_and_ground_state": ["The learned potential PET-OMat, first guess at the structure, which DFT may not use (8 atoms): 7 s on 4 vCPUs (AMD EPYC).", "r²SCAN single point, 13 runs (8 atoms): from 6 s (480 k-points, light settings) to 58 s (400 k-points, spin-polarised, light settings) on 4 vCPUs (AMD EPYC), summing to 5.5 min.", "r²SCAN single point, 11 runs (16 atoms, spin-polarised): from 15 s (200 k-points, light settings) to 27 s (480 k-points) on 16 vCPUs (AMD EPYC), summing to 4.0 min.", "r²SCAN relaxation, 3 runs (5 steps): from 7 s (8 atoms, 384 k-points) to 27 s (16 atoms, 200 k-points, spin-polarised) on 16 vCPUs (AMD EPYC), summing to 43 s.", "r²SCAN single point with band energies (16 atoms, 480 k-points, bands at 282 k-points, spin-polarised): 68 s on 16 vCPUs (AMD EPYC).", "r²SCAN single point with density of states (16 atoms, 100 k-points, 800-point k-mesh for the density of states, spin-polarised): 85 s on 16 vCPUs (Intel Xeon).", "r²SCAN+SOC single point with density of states (16 atoms, 100 k-points, 800-point k-mesh for the density of states): 2.2 min on 16 vCPUs (AMD EPYC).", "Together these used 2.9 vCPU-hours."]}}